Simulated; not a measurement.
{"formula": "C18H26CuN4O4", "space_group": "P-1", "property": "band gap", "method": {"name": "HSE06, without phonons or spin–orbit coupling", "program": "dft", "known_error": "In our tests on nine magnetic oxides of copper, HSE06's gap was always wider than the measured one, by 1.4 eV on average."}, "notes": ["Excitations within a partly filled d shell can absorb light far below this gap.", "Coordinates of k are in the reciprocal axes of the conventional cell.", "The remaining notes are on the crystal's structure and ground state.", "r²SCAN binds monovalent Cu in oxides too weakly against divalent Cu and the metal, by about 0.1 eV for each Cu atom in our test against measurement. So it makes Cu₂O unstable against CuO and Cu, though the real one is stable.", "r²SCAN+rVV10 can choose the wrong magnetic order, or give one to a crystal that really has none."], "caution": "The crystal's structure or ground state is in some doubt; see the notes after the results.", "structure": {"cell": {"a": 7.896, "b": 7.425, "c": 7.912, "alpha": 93.67, "beta": 99.73, "gamma": 92.12}, "sites": [["N", "2i", 0.1714, 0.8474, 0.9085], ["N", "2i", 0.4648, 0.4728, 0.275], ["H", "2i", -0.0255, 0.6195, 0.4092], ["H", "2i", 0.044, 0.6093, 0.9429], ["H", "2i", 0.0522, 0.1703, 0.4832], ["H", "2i", 0.1553, 0.7452, 0.5371], ["H", "2i", 0.2465, 0.4103, 0.8402], ["H", "2i", 0.2293, 0.335, 0.1649], ["H", "2i", 0.2227, 0.4934, 0.3416], ["H", "2i", 0.3116, 0.2806, 0.3752], ["H", "2i", 0.3233, 0.0667, 0.8693], ["H", "2i", 0.3817, 0.2874, 0.6644], ["H", "2i", 0.406, 0.7242, 0.376], ["H", "2i", 0.4511, 0.1073, 0.2307], ["H", "2i", 0.4444, 0.7248, 0.1623], ["Cu", "1a", 0, 0, 0], ["C", "2i", 0.0348, 0.7534, 0.4484], ["C", "2i", 0.0627, 0.8549, 0.2957], ["C", "2i", 0.1557, 0.6659, 0.8993], ["C", "2i", 0.2721, 0.5545, 0.8414], ["C", "2i", 0.2986, 0.3909, 0.2903], ["C", "2i", 0.3126, 0.9207, 0.8603], ["C", "2i", 0.4194, 0.6304, 0.7879], ["C", "2i", 0.4384, 0.8216, 0.8031], ["C", "2i", 0.5153, 0.3314, 0.7132], ["O", "2i", 0.045, 0.1855, 0.8447], ["O", "2i", 0.179, 0.9747, 0.3087]], "relaxed_in": "r²SCAN+rVV10", "starting_structure": "a measured one from the Crystallography Open Database"}, "values": {"band_gap_eV": 3.72, "gap_type": "direct", "valence_top_at": "zone-boundary point k = (0, 0.5, 0)", "conduction_bottom_at": "zone-boundary point k = (0, 0.5, 0)", "least_direct_gap_eV": 3.72, "sizes_of_the_largest_moments_within_atomic_spheres_μB": {"Cu": 0.72}}, "ground_state": {"method": "r²SCAN+rVV10", "program": "dft", "energy_above_hull_meV_per_atom": 159, "band_gap_eV": 1.81, "magnetic_order": "ferromagnetic", "kind_of_order_is_decided_in_this_method": false}, "notes_on_the_results": {"notes": ["Both edges belong to the minority spin.", "The remaining notes are on the crystal's structure and ground state.", "Its volume ends 7% smaller than in the measured structure from which it began. The calculation leaves out thermal and zero-point expansion.", "The magnetic order is undecided, since the lowest states are too close to rank with confidence. The spins lie 7.4 Å or more apart and hardly couple, so they would be paramagnetic at all but the lowest temperatures.", "The gap depends on the order: in r²SCAN+rVV10 and on the same k-points, another state, with opposed spins and no net moment, has a gap that is 0.06 eV wider."]}, "run_times": {"this_property": ["HSE06 single point with band energies (53 atoms, 16 k-points, bands at 1 k-point, spin-polarised): 56 s on 16 vCPUs (AMD EPYC)."]}}